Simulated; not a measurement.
{"material": "amorphous SiO₂/largely crystalline HfO₂ with an oxide layer of 75% Al and 25% Ga", "family": "dipole layers between amorphous silica and largely crystalline hafnia", "design": {"dopant": "Ga", "codopant": "Al", "share": 75}, "added_cations_1e14_per_cm2": {"Al": 5.44, "Ga": 1.81}, "method": "Learned potentials made this structure. NEP89 quenched the two films, and PET-MAD relaxed them, and then, with every mass set to 25 u, melted the middle of the stack at 5000 K, held it at 3200 K for 4.5 ps, cooled it to 1400 K in 9 ps and then to 100 K, and relaxed it. r²SCAN at 500 eV (PAW, Γ point, dipole correction) then relaxed it for up to 12 steps, towards 0.12 eV/Å. Atoms tagged 0 stayed where the potentials put them, and those tagged 2 moved as one body. The undoped stacks' and crystalline oxides' values were calculated beforehand in the DFT code, with the same PAW files. A threshold shift is the vacuum step of a blank, which is the same stack with a layer of HfO₂, less this stack's.", "check_against_measurements": "This method missed its check: for six elements, differences between mean shifts were 0.32 V off, where 0.25 was allowed and predicting no change gives 0.44. That supports a large change's direction, and not its size. The other quantities are unchecked. Measured with Al alone, in other stacks: +40 mV for each 10¹⁴/cm² (Suarez-Segovia et al., IEEE Electron Device Letters), and +0.12 V for 0.56 nm of its oxide (Zheng et al., IEEE Transactions on Electron Devices, 2022). No measured shift was compared for Ga.", "limits": "There is no silicon channel, gate metal or fixed charge, and the layer was put at the interface by hand. The potentials have no explicit long-range electrostatics. PET-MAD's energies favour large dipoles more than r²SCAN's do, so it probably exaggerates differences between layers. The slab's free faces can set its gap. The melt's height is fixed by an assumed volume for each oxide, which the added thickness mostly repeats.", "note": "This is one small glass. Its step scatters from glass to glass by 0.6 to 1.2 V, depending on the layer, so only the mean of many is a prediction. A state's shares are as the DFT code divides it among the atoms, and another division would give other shares.", "zero_of_the_shifts": "The blank only adds HfO₂ to HfO₂, which should shift nothing, yet its vacuum step lies 0.26 ± 0.05 V from that of the stack with no layer, for an unknown cause. So the zero of these shifts is unsure by about that much, and those from the blank were mostly more negative than the measured ones.", "threshold_shift_of_all_cells_V": {"mean": 0.193, "standard_error": 0.076, "cells": 128, "mean_from_the_stack_with_no_layer": 0.458}, "r2SCAN": {"vacuum_step_hafnia_less_silica_eV": -1.14, "slab_gap_eV": 4.028, "highest_filled_state_shares": {"O": 0.96, "Si": 0.0, "Hf": 0.03, "Al": 0.01, "Ga": 0.0}, "lowest_empty_state_shares": {"O": 0.49, "Si": 0.01, "Hf": 0.19, "Al": 0.03, "Ga": 0.29}, "threshold_shift_V": -0.65, "largest_force_left_eV_per_angstrom": 0.078, "dopants": {"Al": {"effective_coordination_number": 3.9, "oxygen_bond_angstrom": 1.772, "share_of_its_oxygens_on_Si": 0.42, "share_of_its_oxygens_on_Hf": 0.37}, "Ga": {"effective_coordination_number": 4.0, "oxygen_bond_angstrom": 1.88, "share_of_its_oxygens_on_Si": 0.12, "share_of_its_oxygens_on_Hf": 0.62}}, "Si_O_Si_bridges": 46, "oxygens_on_one_Si": 5, "O_O_bonds": 0}, "structure_from_the_learned_potentials": {"cell_angstrom": [10.5, 10.5, 29.0], "elements": "O O Si O Si O Si O O O O Si O Si O O Si O O O O O O Si O O O O Si O O O Si Si Si O O Si O O Si O Si O O Si Si O O Si O Si Si O Si Si O O O O O O O O O O O Si O O Si Si Hf O O Hf O Hf Hf O O O O O O Hf O Hf O O O O O Hf Hf O Hf Hf O O Hf Hf O O Hf Hf Hf O O Hf O Hf O O O O O O Hf Hf O O O Hf O Hf O O O O O O O O O O O O Hf O O O Hf Hf O O O Al O O Al O O O Al Ga O Al O Al O O Ga Al", "tags": "11100011000100101010111111001111011110100100110001010000101110011011010122222211221222221121222212211121121121211122221212121121112111112112112111111111111111111111", "positions_angstrom": [[6.871, 2.562, 10.619], [3.342, 5.848, 10.123], [0.147, 5.615, 12.318], [10.055, 2.446, 9.263], [4.059, 4.326, 6.313], [10.076, 6.903, 8.105], [2.387, 6.824, 10.968], [7.878, 1.292, 12.668], [9.13, 8.247, 6.226], [6.52, 6.773, 8.068], [8.006, 0.011, 6.158], [4.573, 8.844, 11.043], [5.602, 4.932, 6.247], [1.937, 6.441, 6.005], [1.215, 7.427, 10.032], [5.473, 0.71, 6.895], [6.865, 5.241, 12.441], [7.048, 4.171, 8.3], [7.226, 6.996, 12.4], [9.766, 10.467, 8.011], [8.923, 0.342, 10.441], [5.499, 7.939, 10.078], [4.215, 10.127, 10.105], [3.125, 0.775, 9.756], [4.794, 3.809, 9.763], [8.401, 9.229, 12.508], [3.003, 5.303, 5.467], [2.064, 6.485, 7.63], [8.919, 0.22, 12.029], [6.778, 5.122, 10.814], [1.879, 3.746, 9.588], [5.456, 5.822, 13.295], [3.913, 1.186, 6.739], [8.462, 7.771, 11.681], [6.394, 3.908, 9.8], [5.29, 8.96, 12.471], [1.719, 6.053, 12.191], [9.46, 9.825, 6.521], [9.802, 6.995, 12.012], [7.665, 1.368, 8.352], [1.809, 9.397, 6.262], [8.111, 7.925, 10.106], [6.841, 5.403, 7.244], [6.835, 9.361, 8.271], [6.703, 8.401, 14.756], [0.484, 3.336, 10.321], [6.793, 7.977, 9.127], [0.389, 10.054, 5.737], [3.007, 0.001, 6.03], [3.722, 1.899, 12.379], [3.948, 2.685, 6.021], [3.348, 4.429, 9.364], [1.074, 7.456, 8.465], [0.328, 6.162, 5.7], [9.141, 1.09, 9.027], [9.542, 6.713, 6.578], [2.547, 0.836, 12.82], [3.537, 4.511, 7.794], [3.491, 1.997, 10.762], [5.246, 1.304, 12.509], [10.311, 4.646, 11.007], [3.166, 1.264, 8.185], [1.465, 8.93, 7.825], [0.784, 2.415, 11.612], [3.211, 8.091, 11.455], [2.218, 7.992, 5.5], [10.456, 0.2, 12.546], [6.581, 2.155, 12.174], [8.254, 5.712, 6.465], [1.653, 0.301, 10.342], [6.946, 0.243, 7.401], [1.246, 0.887, 11.839], [9.864, 8.774, 23.096], [2.86, 2.277, 21.527], [8.109, 4.681, 23.522], [8.113, 0.867, 22.007], [9.858, 2.279, 21.524], [4.611, 0.867, 22.01], [4.524, 4.93, 17.447], [8.014, 8.814, 19.678], [2.86, 7.524, 21.51], [1.112, 9.919, 23.528], [1.139, 8.926, 19.735], [8.115, 9.923, 23.528], [9.862, 4.997, 21.708], [6.362, 8.776, 23.1], [6.36, 10.251, 21.718], [1.114, 6.112, 21.99], [4.536, 1.237, 19.884], [8.131, 3.678, 19.663], [4.608, 9.922, 23.533], [1.13, 6.383, 19.782], [9.867, 7.525, 21.508], [2.862, 3.53, 23.109], [6.361, 3.533, 23.104], [8.11, 2.237, 23.48], [2.91, 2.571, 19.338], [9.86, 3.531, 23.106], [9.863, 10.251, 21.712], [7.528, 2.972, 17.365], [0.999, 10.321, 18.291], [8.227, 4.932, 17.942], [4.613, 2.235, 23.484], [6.297, 0.764, 18.116], [6.36, 7.438, 19.326], [1.112, 0.866, 22.006], [9.889, 2.569, 19.415], [9.794, 6.467, 17.865], [1.112, 7.476, 23.466], [9.812, 7.762, 19.435], [1.112, 4.675, 23.524], [1.153, 5.12, 18.156], [4.783, 4.314, 15.649], [2.456, 8.945, 17.568], [6.362, 4.998, 21.702], [8.115, 7.482, 23.462], [6.357, 2.278, 21.523], [2.864, 4.995, 21.71], [2.915, 7.73, 19.457], [8.113, 6.116, 21.988], [4.873, 3.526, 18.875], [4.613, 4.679, 23.524], [4.601, 8.865, 19.262], [2.862, 8.773, 23.098], [0.999, 1.13, 19.844], [4.416, 10.476, 18.073], [1.108, 2.232, 23.481], [4.61, 6.427, 19.922], [9.604, 8.27, 15.109], [8.207, 1.068, 19.82], [6.364, 7.528, 21.51], [6.335, 5.844, 17.895], [2.694, 3.888, 17.71], [8.126, 0.153, 16.016], [9.771, 1.232, 17.746], [6.681, 8.566, 17.543], [4.615, 7.482, 23.462], [9.855, 9.172, 17.921], [6.52, 2.383, 19.324], [2.862, 10.25, 21.715], [3.075, 6.384, 17.912], [2.701, 1.082, 17.951], [4.612, 6.114, 21.989], [8.042, 10.17, 18.198], [8.703, 5.357, 15.869], [10.057, 3.922, 17.842], [8.24, 4.831, 13.097], [4.787, 4.234, 13.938], [1.258, 6.383, 16.189], [4.706, 10.027, 16.233], [5.867, 7.627, 13.392], [0.097, 5.083, 13.83], [8.12, 6.319, 19.773], [3.574, 3.29, 13.151], [5.584, 8.564, 16.12], [2.704, 7.494, 16.371], [1.176, 3.665, 19.708], [8.243, 9.247, 14.969], [9.18, 2.683, 14.98], [9.154, 4.31, 14.476], [4.383, 7.329, 15.7], [6.208, 3.583, 12.933], [9.968, 6.726, 15.887], [8.64, 1.904, 16.369]]}, "structure_after_r2SCAN": {"cell_angstrom": [10.5, 10.5, 29.0], "elements": "O O Si O Si O Si O O O O Si O Si O O Si O O O O O O Si O O O O Si O O O Si Si Si O O Si O O Si O Si O O Si Si O O Si O Si Si O Si Si O O O O O O O O O O O Si O O Si Si Hf O O Hf O Hf Hf O O O O O O Hf O Hf O O O O O Hf Hf O Hf Hf O O Hf Hf O O Hf Hf Hf O O Hf O Hf O O O O O O Hf Hf O O O Hf O Hf O O O O O O O O O O O O Hf O O O Hf Hf O O O Al O O Al O O O Al Ga O Al O Al O O Ga Al", "tags": "11100011000100101010111111001111011110100100110001010000101110011011010122222211221222221121222212211121121121211122221212121121112111112112112111111111111111111111", "positions_angstrom": [[6.888, 2.513, 10.579], [3.371, 5.827, 10.114], [0.172, 5.633, 12.231], [10.055, 2.446, 9.263], [4.059, 4.326, 6.313], [10.076, 6.903, 8.105], [2.433, 6.826, 10.946], [7.916, 1.244, 12.626], [9.13, 8.247, 6.226], [6.52, 6.773, 8.068], [8.006, 0.011, 6.158], [4.618, 8.829, 11.059], [5.602, 4.932, 6.247], [1.937, 6.441, 6.005], [1.253, 7.431, 10.025], [5.473, 0.71, 6.895], [6.919, 5.208, 12.373], [7.048, 4.171, 8.3], [7.234, 6.941, 12.366], [9.766, 10.467, 8.011], [8.96, 0.308, 10.428], [5.493, 7.918, 10.057], [4.245, 10.112, 10.114], [3.151, 0.753, 9.756], [4.801, 3.755, 9.747], [8.501, 9.19, 12.529], [3.003, 5.303, 5.467], [2.064, 6.485, 7.63], [8.979, 0.198, 12.012], [6.795, 5.087, 10.756], [1.907, 3.708, 9.584], [5.495, 5.71, 13.193], [3.913, 1.186, 6.739], [8.448, 7.733, 11.664], [6.399, 3.865, 9.778], [5.367, 8.901, 12.464], [1.744, 6.052, 12.155], [9.46, 9.825, 6.521], [9.821, 6.988, 11.922], [7.665, 1.368, 8.352], [1.809, 9.397, 6.262], [8.111, 7.956, 10.099], [6.841, 5.403, 7.244], [6.835, 9.361, 8.271], [7.029, 8.261, 14.563], [0.514, 3.303, 10.309], [6.793, 7.977, 9.127], [0.389, 10.054, 5.737], [3.007, 0.001, 6.03], [3.765, 1.846, 12.385], [3.948, 2.685, 6.021], [3.367, 4.404, 9.362], [1.074, 7.456, 8.465], [0.328, 6.162, 5.7], [9.141, 1.09, 9.027], [9.542, 6.713, 6.578], [2.578, 0.8, 12.824], [3.537, 4.511, 7.794], [3.498, 1.971, 10.775], [5.285, 1.239, 12.464], [10.349, 4.627, 10.968], [3.166, 1.264, 8.185], [1.465, 8.93, 7.825], [0.793, 2.381, 11.604], [3.246, 8.082, 11.467], [2.218, 7.992, 5.5], [10.506, 0.16, 12.539], [6.618, 2.09, 12.129], [8.254, 5.712, 6.465], [1.68, 0.273, 10.338], [6.946, 0.243, 7.401], [1.287, 0.861, 11.833], [10.244, 8.542, 22.793], [3.241, 2.045, 21.224], [8.49, 4.449, 23.22], [8.493, 0.635, 21.704], [10.239, 2.047, 21.221], [4.992, 0.635, 21.708], [4.919, 4.782, 17.431], [8.384, 8.596, 19.372], [3.241, 7.293, 21.208], [1.492, 9.687, 23.225], [1.533, 8.72, 19.409], [8.496, 9.691, 23.226], [10.243, 4.766, 21.405], [6.743, 8.544, 22.797], [6.741, 10.02, 21.415], [1.494, 5.881, 21.688], [4.881, 1.001, 19.608], [8.523, 3.472, 19.414], [4.989, 9.69, 23.23], [1.554, 6.167, 19.462], [10.248, 7.293, 21.205], [3.243, 3.298, 22.806], [6.742, 3.302, 22.801], [8.49, 2.005, 23.177], [3.258, 2.371, 19.093], [10.241, 3.299, 22.803], [10.244, 10.02, 21.409], [7.887, 2.762, 17.13], [1.368, 10.129, 17.968], [8.606, 4.767, 17.714], [4.994, 2.003, 23.181], [6.669, 0.565, 17.883], [6.726, 7.265, 19.045], [1.492, 0.634, 21.703], [10.257, 2.352, 19.12], [10.194, 6.254, 17.579], [1.492, 7.245, 23.163], [10.191, 7.558, 19.126], [1.493, 4.443, 23.221], [1.492, 4.912, 17.855], [5.096, 4.277, 15.588], [2.851, 8.791, 17.23], [6.742, 4.766, 21.4], [8.495, 7.251, 23.159], [6.738, 2.046, 21.221], [3.244, 4.763, 21.407], [3.275, 7.54, 19.144], [8.493, 5.884, 21.686], [5.245, 3.318, 18.774], [4.994, 4.448, 23.222], [4.952, 8.663, 19.03], [3.242, 8.542, 22.796], [1.358, 0.902, 19.547], [4.769, 10.304, 17.849], [1.488, 2.0, 23.178], [4.965, 6.156, 19.579], [9.931, 8.035, 14.816], [8.606, 0.845, 19.526], [6.744, 7.296, 21.207], [6.745, 5.701, 17.655], [3.1, 3.756, 17.546], [8.49, -0.06, 15.719], [10.141, 1.044, 17.426], [6.937, 8.434, 17.302], [4.996, 7.25, 23.159], [10.221, 8.981, 17.645], [6.921, 2.182, 19.055], [3.242, 10.018, 21.412], [3.558, 6.314, 17.509], [3.061, 0.919, 17.685], [4.993, 5.882, 21.686], [8.4, 9.964, 17.902], [8.91, 5.2, 15.692], [10.426, 3.717, 17.542], [8.332, 4.752, 12.938], [4.916, 4.145, 13.904], [1.641, 6.196, 15.9], [5.087, 10.061, 15.976], [5.789, 7.527, 13.467], [0.134, 5.134, 13.773], [8.517, 6.116, 19.491], [3.651, 3.224, 13.18], [5.929, 8.598, 15.844], [3.068, 7.35, 15.997], [1.508, 3.454, 19.434], [8.592, 9.041, 14.619], [9.439, 2.533, 14.706], [9.229, 4.161, 14.296], [4.67, 7.513, 15.077], [6.308, 3.502, 12.908], [10.344, 6.435, 15.454], [8.972, 1.697, 16.095]]}, "run_times": ["melt and quench of 2 cells with the learned potential PET-MAD, 64 runs (164 atoms): 2,020 to 6,448 s each on 4 vCPUs (AMD EPYC, Intel Xeon).", "r²SCAN relaxation, 128 runs (164 atoms): 102 to 666 s each on 16 vCPUs (AMD EPYC, Intel Xeon).", "HSE06 single point, 4 runs (164 atoms): 408 to 1,128 s each on 16 vCPUs (AMD EPYC, Intel Xeon)."]}